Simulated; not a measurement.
{"formula": "AlP", "space_group": "F-43m", "property": "a dopant's or impurity's charge states, levels and formation energy", "of": {"defect": "Ag on Al's site"}, "series": ["Guests on Al's site in AlP (F-43m)", "Ag on Al's site in different crystals"], "results": {"r²SCAN": {"method": {"name": "r²SCAN supercell at one k-point, searched from several starting structures in PBEsol, corrected for its size, and set against HSE06's band edges, with the energies of the states that are stable or nearly so from a larger supercell of 128 atoms", "program": "VASP 6.6.1 for the supercells and the alignment of the band edges, and our DFT code for the host's permittivities, gap in HSE06 and competing phases, with our own scripts for the search, the relaxations and the size correction", "known_error": "As it's run here, against 33 measured levels of 4d and 5d metals on a site (21 in Si or Ge), this method was 0.18 eV off on average, or 14% of the gap (35% at worst), and mostly too high, where guessing mid-gap is 26% off. Any that it didn't find in the gap (5) count as at its edge. That passed our mark. The tests of the method as it's run here weren't blind: the calculation, and our rules for which values count, were refined after results on those cases had been seen, though nothing was fitted to them. Localised holes have come out as much as 0.8 eV too deep, which for Zn in Ga₂O₃ was 108% of the measured depth. Formation energies were checked only for 8 interstitial 3d metals in Si, and were 0.43 eV (16%) from measured ones on average, and mostly too low.", "formation_energies": "They are VASP's, all raised by 0.01 eV, which is our DFT code's difference from it on single points at a charge of −2, each with its own elements. That is because VASP's PAW files here are lighter."}, "values": {"host_band_gap_in_HSE06_eV": 2.28, "stable_charges": [1, 0, -1, -2], "transition_levels": [{"charges": "+1/0", "above_valence_band_eV": 0.36, "below_conduction_band_eV": 1.92}, {"charges": "0/-1", "above_valence_band_eV": null, "below_conduction_band_eV": null}, {"charges": "-1/-2", "rests_on": "the carrier's orbital in the distorted cell without it, which avoids self-interaction", "above_valence_band_eV": 1.62, "below_conduction_band_eV": 0.66, "kind": "hole localised at the defect"}], "formation_energy_with_fermi_level_at_valence_band_top_eV": {"+1": 1.84, "0": 2.2, "-1": 3.14, "-2": 4.76}, "formation_energy_with_fermi_level_in_mid_gap_eV": 2.0, "growth_for_these_energies": {"favours_the_defect": "most", "chemical_potentials_from_elements_at_0_K_eV": {"Ag": 0.0, "Al": -1.42}, "in_equilibrium_with": ["elemental Ag", "solid Ag₃P₁₁ from the Materials Project"]}, "unpaired_electrons": {"+1": 3, "0": null, "-1": 1, "-2": 0}}, "bader_charges": {"method": "Bader's partition of r²SCAN's density in our DFT code, on VASP's structures and spins, in units of e. They are usually much smaller than formal charges.", "by_the_cell's_charge": {"+1": {"guest": 0.22, "atom_that_it_replaces": 2.21, "nearest_neighbours": [{"element": "P", "count": 4, "mean_charge": -1.63, "in_the_perfect_crystal": -2.21}]}, "0": {"guest": 0.18, "atom_that_it_replaces": 2.21, "nearest_neighbours": [{"element": "P", "count": 4, "mean_charge": -1.75, "in_the_perfect_crystal": -2.21}]}, "−2": {"guest": 0.1, "atom_that_it_replaces": 2.21, "nearest_neighbours": [{"element": "P", "count": 4, "mean_charge": -2.01, "in_the_perfect_crystal": -2.21}]}}}, "second_code": {"method": "Our DFT code repeated the stable states in r²SCAN as single points on VASP's structures and spins, with its own PAW files and its own energies of the elements. It then searched each for a lower electronic state, with the spin free and the atoms held. The structures, the band edges, any change in a larger supercell and any hydrogen-like estimate are taken from the first calculation, so those aren't checked. For a localised carrier only the closed shell at its structure was repeated, since its energy is taken from that.", "levels_above_valence_band": {"(+1/0)": {"VASP_eV": 0.36, "dft_eV": 0.35, "difference_as_percent_of_the_gap": -0.3}, "(−1/−2)": {"VASP_eV": 1.62, "dft_eV": 1.61, "difference_as_percent_of_the_gap": -0.7}}, "formation_energy_from_the_elements_in_mid_gap": {"VASP_eV": 3.41, "dft_eV": 3.41, "difference_as_percent": 0.1}, "search_by_charge": {"+1": "It found no state more than 0.05 eV lower.", "0": "It found no state more than 0.05 eV lower.", "−2": "It found no state more than 0.05 eV lower."}}}, "HSE06": {"method": {"name": "HSE06 supercell at one k-point, with the atoms relaxed from where r²SCAN left them after a search in PBEsol, and corrected for its size, with r²SCAN's changes of energy in a larger supercell of 128 atoms", "program": "Our DFT code, after the semilocal runs in VASP 6.6.1, with our own scripts for the search, the relaxations and the size correction", "known_error": "As it's run here, against 33 measured levels of 4d and 5d metals on a site (21 in Si or Ge), this method was 0.12 eV off on average, or 10% of the gap (32% at worst), and mostly too high, where guessing mid-gap is 26% off. Any that it didn't find in the gap (6) count as at its edge. That passed our mark. The tests of the method as it's run here weren't blind: the calculation, and our rules for which values count, were refined after results on those cases had been seen, though nothing was fitted to them. It usually binds a localised hole less deeply than the study in r²SCAN does."}, "values": {"host_band_gap_eV": 2.28, "stable_charges": [1, 0, -1, -2], "transition_levels": [{"charges": "+1/0", "above_valence_band_eV": 0.25, "below_conduction_band_eV": 2.03}, {"charges": "0/-1", "above_valence_band_eV": 0.88, "below_conduction_band_eV": 1.4}, {"charges": "-1/-2", "above_valence_band_eV": 1.39, "below_conduction_band_eV": 0.89}]}}, "DD-RSH-CAM": {"method": {"name": "DD-RSH-CAM supercell at one k-point, with the atoms relaxed from where r²SCAN left them after a search in PBEsol, and also from where the other hybrid did, and corrected for its size, with r²SCAN's changes of energy in a larger supercell of 128 atoms", "program": "Our DFT code, after the semilocal runs in VASP 6.6.1, with our own scripts for the search, the relaxations and the size correction", "known_error": "As it's run here, against 31 measured levels of 4d and 5d metals on a site (21 in Si or Ge), this method was 0.17 eV off on average, or 13% of the gap (32% at worst), and mostly too high, where guessing mid-gap is 25% off. Any that it didn't find in the gap (6) count as at its edge. That passed our mark. It gave no value for 2 more. The tests of the method as it's run here weren't blind: the calculation, and our rules for which values count, were refined after results on those cases had been seen, though nothing was fitted to them. Localised holes have come out over 1 eV too deep, which for Li in MgO is over 150% of the measured depth."}, "values": {"host_band_gap_eV": 2.49, "stable_charges": [1, 0, -1, -2], "transition_levels": [{"charges": "+1/0", "above_valence_band_eV": 0.39, "below_conduction_band_eV": 2.1}, {"charges": "0/-1", "above_valence_band_eV": 1.02, "below_conduction_band_eV": 1.47}, {"charges": "-1/-2", "above_valence_band_eV": 1.5, "below_conduction_band_eV": 0.99}], "capture_of_a_carrier": {"charge_before": 0, "captures": "electron", "zero_phonon_line_eV": 1.47, "relaxation_energy_eV": 0.18, "mean_phonon_energy_meV": 42, "huang_rhys_factor": 4.4, "classical_barrier_to_nonradiative_capture_eV": 2.24, "emission_peak_if_radiative_eV": 1.28, "emission_width_at_300_K_eV": 0.25}}}}, "formation_energy_from_the_elements_in_mid_gap": {"about": "The guest comes from its element at 0 K, and any atom that it replaces returns to its own, so no compound limits their chemical potentials. The Fermi level is in the middle of HSE06's gap, and each method has its own lowest charge there. The elements have r²SCAN's structures and magnetic orders in each method, but for weak moments and moves worth under 0.05 eV, and any change that r²SCAN found in a larger supercell is added in each. Unless it's noted otherwise, the r²SCAN and rev-vdW-DF2 values are VASP's, shifted by our DFT code's difference from it on single points in r²SCAN. The HSE06 value comes from the same code and supercells as its levels, with no dispersion forces. The rev-vdW-DF2 value comes from single points in VASP on r²SCAN's structures and spins, at each charge within 0.5 eV of the lowest in r²SCAN. HSE06's and rev-vdW-DF2's formation energies haven't been checked against measurements.", "r²SCAN": {"program": "VASP, shifted towards our DFT code", "charge": -1, "energy_eV": 3.41}, "HSE06": {"program": "our DFT code", "charge": -1, "energy_eV": 3.56, "by_charge_with_fermi_level_at_valence_band_top_eV": {"+1": 3.57, "0": 3.82, "−1": 4.7, "−2": 6.09}}, "rev-vdW-DF2": {"no_value": "In r²SCAN the state in mid-gap has a localised carrier that this functional isn't expected to hold, so it wasn't run."}, "agreement": {"on_the_sign": "they agree", "spread_eV": 0.15, "spread_as_percent_of_the_mean_size": 4}}, "explaining_quantities": {"about": "These are for the first supercell, and the charges that came out stable, except those whose energy is only an estimate. Each functional relaxes from the last one's structure, and stops once it's predicted to gain under 8 meV more (16 in r²SCAN, after its first step), so distances may be a few hundredths of an Å off its own minimum, or still the last one's. One k-point can split bonds that should be equal, by as much as 6% for a soft centre in a narrow gap, and so a splitting of that size doesn't show a real distortion. A guest's move off its site may be false too. Orbitals are Kohn–Sham ones at the supercell's one k-point, which misses the band edges, and count from that functional's own valence-band top with no correction for the cell's charge, so they aren't transition levels. The nearest atoms needn't all be bonded.", "host_band_edges_on_r²SCAN's_structure_with_the_mean_potentials_aligned": {"r²SCAN": {"valence_band_top_eV": 0.0, "conduction_band_bottom_eV": 1.93}, "HSE06": {"valence_band_top_eV": -0.3, "conduction_band_bottom_eV": 1.98}}, "host_static_permittivity_in_r²SCAN_principal_values": [9.5, 9.5, 9.5], "r²SCAN": {"moments_and_shares": "within VASP's atomic spheres", "nearest_atoms_of_the_replaced_atom_Å": {"P": [2.37, 2.37, 2.37, 2.37]}, "by_charge": {"+1": {"nearest_atoms_Å": {"P": [2.49, 2.49, 2.49, 2.49]}, "guest_off_its_site_Å": 0.01, "largest_move_of_a_host_atom_Å": 0.13, "the_cell's_moment_μB": 3, "moment_on_the_guest_μB": 0.34, "highest_filled_orbital": {"eV": 0.08, "percent_on_the_guest": 14}, "lowest_empty_orbital": {"eV": 0.12, "percent_on_the_guest": 28}}, "0": {"is_settled": false, "nearest_atoms_Å": {"P": [2.44, 2.45, 2.51, 2.51]}, "guest_off_its_site_Å": 0.08, "largest_move_of_a_host_atom_Å": 0.14, "the_cell's_moment_μB": 2, "moment_on_the_guest_μB": 0.24, "highest_filled_orbital": {"eV": 0.18, "percent_on_the_guest": 17}, "lowest_empty_orbital": {"eV": 0.6, "percent_on_the_guest": 29}}, "-1": {"nearest_atoms_Å": {"P": [2.44, 2.45, 2.46, 2.47]}, "guest_off_its_site_Å": 0.04, "largest_move_of_a_host_atom_Å": 0.1, "percent_of_the_trapped_carrier_on_the_guest": 33}, "-2": {"nearest_atoms_Å": {"P": [2.43, 2.44, 2.47, 2.47]}, "guest_off_its_site_Å": 0.05, "largest_move_of_a_host_atom_Å": 0.09, "the_cell's_moment_μB": 0, "highest_filled_orbital": {"eV": 0.96, "percent_on_the_guest": 33}, "lowest_empty_orbital": {"eV": 2.6, "percent_on_the_guest": 2}}}}, "HSE06": {"moments_and_shares": "Hirshfeld's and Voronoi's, in our DFT code", "nearest_atoms_of_the_replaced_atom_Å": {"P": [2.37, 2.37, 2.37, 2.37]}, "by_charge": {"+1": {"nearest_atoms_Å": {"P": [2.5, 2.5, 2.5, 2.5]}, "guest_off_its_site_Å": 0.01, "largest_move_of_a_host_atom_Å": 0.13, "the_cell's_moment_μB": 3, "moment_on_the_guest_μB": 0.47, "highest_filled_orbital": {"eV": -0.01, "percent_on_the_guest": 6}, "lowest_empty_orbital": {"eV": 0.52, "percent_on_the_guest": 16}}, "0": {"no_atom_moved_in_this_functional": true, "nearest_atoms_Å": {"P": [2.44, 2.45, 2.51, 2.51]}, "guest_off_its_site_Å": 0.08, "largest_move_of_a_host_atom_Å": 0.14, "the_cell's_moment_μB": 2, "moment_on_the_guest_μB": 0.33, "highest_filled_orbital": {"eV": 0.09, "percent_on_the_guest": 8}, "lowest_empty_orbital": {"eV": 0.98, "percent_on_the_guest": 17}}, "-1": {"no_atom_moved_in_this_functional": true, "nearest_atoms_Å": {"P": [2.44, 2.45, 2.48, 2.48]}, "guest_off_its_site_Å": 0.04, "largest_move_of_a_host_atom_Å": 0.1, "the_cell's_moment_μB": 1, "moment_on_the_guest_μB": 0.18, "highest_filled_orbital": {"eV": 0.53, "percent_on_the_guest": 17}, "lowest_empty_orbital": {"eV": 1.31, "percent_on_the_guest": 18}}, "-2": {"nearest_atoms_Å": {"P": [2.43, 2.44, 2.46, 2.46]}, "guest_off_its_site_Å": 0.06, "largest_move_of_a_host_atom_Å": 0.09, "the_cell's_moment_μB": 0, "highest_filled_orbital": {"eV": 0.83, "percent_on_the_guest": 18}, "lowest_empty_orbital": {"eV": 2.98, "percent_on_the_guest": 0}}}}, "DD-RSH-CAM": {"moments_and_shares": "Hirshfeld's and Voronoi's, in our DFT code", "nearest_atoms_of_the_replaced_atom_Å": {"P": [2.37, 2.37, 2.37, 2.37]}, "by_charge": {"+1": {"nearest_atoms_Å": {"P": [2.52, 2.52, 2.52, 2.52]}, "guest_off_its_site_Å": 0.01, "largest_move_of_a_host_atom_Å": 0.15, "the_cell's_moment_μB": 3, "moment_on_the_guest_μB": 0.43, "highest_filled_orbital": {"eV": -0.03, "percent_on_the_guest": 5}, "lowest_empty_orbital": {"eV": 0.79, "percent_on_the_guest": 15}}, "0": {"nearest_atoms_Å": {"P": [2.45, 2.46, 2.54, 2.54]}, "guest_off_its_site_Å": 0.09, "largest_move_of_a_host_atom_Å": 0.15, "the_cell's_moment_μB": 2, "moment_on_the_guest_μB": 0.3, "highest_filled_orbital": {"eV": 0.06, "percent_on_the_guest": 6}, "lowest_empty_orbital": {"eV": 1.23, "percent_on_the_guest": 15}}, "-1": {"nearest_atoms_Å": {"P": [2.45, 2.46, 2.49, 2.49]}, "guest_off_its_site_Å": 0.04, "largest_move_of_a_host_atom_Å": 0.12, "the_cell's_moment_μB": 1, "moment_on_the_guest_μB": 0.17, "highest_filled_orbital": {"eV": 0.53, "percent_on_the_guest": 15}, "lowest_empty_orbital": {"eV": 1.56, "percent_on_the_guest": 16}}, "-2": {"nearest_atoms_Å": {"P": [2.44, 2.45, 2.47, 2.47]}, "guest_off_its_site_Å": 0.06, "largest_move_of_a_host_atom_Å": 0.11, "the_cell's_moment_μB": 0, "highest_filled_orbital": {"eV": 0.81, "percent_on_the_guest": 15}, "lowest_empty_orbital": {"eV": 3.18, "percent_on_the_guest": 0}}}}}, "structure": {"host": {"relaxed_in": "r²SCAN", "relaxed_by": "our DFT code", "cell": {"a": 5.478}, "sites": [["Al", "4a", 0, 0, 0], ["P", "4c", 0.25, 0.25, 0.25]], "starting_structure": "a measured one from the Crystallography Open Database"}, "defect_in_r²SCAN": {"supercell_vectors_Å": [[-8.218, 0.0, 8.218], [0.0, 8.218, 8.218], [-8.218, 8.218, 0.0]], "the_16_nearest_atoms_from_the_guest_by_charge_Å": {"+1": [["P", 1.43, 1.45, 1.43], ["P", -1.43, 1.45, -1.43], ["P", -1.44, -1.43, 1.44], ["P", 1.44, -1.43, -1.45], ["Al", 2.76, -2.75, 0.03], ["Al", -2.76, -2.75, -0.03], ["Al", -0.05, 2.76, 2.75], ["Al", 2.75, -0.01, 2.76], ["Al", 0.05, 2.76, -2.75], ["Al", -0.04, -2.75, -2.77], ["Al", 0.03, -2.75, 2.77], ["Al", -2.75, 2.76, 0.04], ["Al", 2.75, 2.77, -0.04], ["Al", -2.75, 0.0, -2.76], ["Al", -2.76, 0.05, 2.76], ["Al", 2.76, 0.05, -2.76]], "0, not settled": [["P", -1.46, 1.3, -1.46], ["P", 1.47, 1.29, 1.47], ["P", -1.41, -1.5, 1.43], ["P", 1.43, -1.5, -1.42], ["Al", -2.74, 2.64, -0.02], ["Al", 2.75, 2.64, 0.01], ["Al", -0.02, 2.64, -2.74], ["Al", 0.02, 2.64, 2.75], ["Al", -2.74, -0.05, 2.75], ["Al", 2.75, -0.05, -2.75], ["Al", -2.76, -0.09, -2.77], ["Al", -2.74, -2.81, -0.02], ["Al", 2.78, -0.1, 2.78], ["Al", -0.02, -2.82, -2.75], ["Al", 2.76, -2.82, 0.03], ["Al", 0.03, -2.82, 2.76]], "-1": [["P", -1.42, 1.38, -1.42], ["P", 1.42, 1.38, 1.44], ["P", 1.38, -1.5, -1.38], ["P", -1.38, -1.5, 1.4], ["Al", 2.71, -0.05, -2.7], ["Al", -0.04, 2.7, -2.72], ["Al", 2.72, 2.7, 0.05], ["Al", -2.72, 2.7, -0.03], ["Al", -2.7, -0.04, 2.72], ["Al", 0.04, 2.7, 2.73], ["Al", -2.73, 0.0, -2.73], ["Al", 2.73, 0.0, 2.74], ["Al", -2.73, -2.79, 0.0], ["Al", 2.74, -2.79, 0.01], ["Al", 0.0, -2.79, -2.74], ["Al", 0.01, -2.79, 2.75]], "-2": [["P", -1.42, 1.37, -1.42], ["P", 1.43, 1.37, 1.43], ["P", 1.41, -1.46, -1.4], ["P", -1.4, -1.46, 1.42], ["Al", -0.04, 2.67, -2.72], ["Al", -2.72, 2.67, -0.03], ["Al", 2.73, 2.67, 0.05], ["Al", 0.04, 2.67, 2.73], ["Al", -2.72, -0.01, -2.72], ["Al", 2.73, -0.09, -2.72], ["Al", -2.72, -0.09, 2.73], ["Al", 2.73, -0.01, 2.73], ["Al", 0.05, -2.77, -2.71], ["Al", -2.72, -2.77, 0.05], ["Al", 2.72, -2.77, -0.04], ["Al", -0.04, -2.77, 2.73]]}}}, "notes": {"on all the methods": ["Charges from +2 to −4 were calculated, in a supercell of 54 atoms whose images lie 11.6 Å apart. There, at one mean-value k-point, away from Γ, VASP relaxed 41 defect structures with PBEsol, and then, with r²SCAN, the best at each charge that the defect held. A relaxation stops, often at its first step in the second functional, once it is predicted to gain under 4 meV more in the first or 8 meV in the second (16 after its first step), and that gain is counted. One that runs out of steps may have up to 50 meV left. The size correction (after Kumagai and Oba) uses a static permittivity of 9.5. Of the structures in PBEsol, 20 began from random distortions, at charges of +2, +1, 0, −1 and −2. Where PBEsol left other forms near the best there, the lowest few were relaxed in r²SCAN too. That stage found no clearly lower state that is counted.", "Only the nearest neighbours are listed, so longer bonds may be left out.", "Every value leaves out spin–orbit coupling, which in r²SCAN narrows the host's gap by 0.02 eV (1%).", "The host was relaxed with its symmetry kept. On a coarser k-mesh that both codes took, VASP's gap with the supercell's PAW files differs from our DFT code's in HSE06 by +0.004 eV (+0.2%), and in DD-RSH-CAM by +0.014 eV (+0.6%).", "DD-RSH-CAM's share of exact exchange comes from the electronic permittivity in r²SCAN, and wasn't made self-consistent. Fitted to the screening in the random-phase approximation on r²SCAN's bands, its inverse range is 1.23 Å⁻¹.", "The search can still miss a lower structure. In 91 settled defects of a random sample, twelve further random starting structures at each charge that they held lowered the least energy at some Fermi level by over 0.1 eV in 11, in r²SCAN's first supercell. The median of those falls was 0.4 eV (17% of the gap), and the largest 1.9 eV. Counting unstable charges too, 27 of 424 states fell by over 0.1 eV. This record's values include no such further random structures.", "To scale any error here, 0.1 eV is 4.4% of this crystal's gap in HSE06. The tests and other runs of ours that the methods' notes cite mostly used earlier builds of the programs."], "on r²SCAN": ["Aligned by the mean electrostatic potential, HSE06's valence-band top lies 0.30 eV below r²SCAN's, and its conduction-band bottom 0.05 eV above r²SCAN's, whose gap is 1.93 eV with the supercell's settings. Unless it is said below, a deep level stays put while those edges move, so its depth changes by that edge's shift.", "With r²SCAN, VASP also relaxed the states that are stable or nearly so in a larger supercell, of 128 atoms whose images lie 15.5 Å apart, and corrected them likewise. That changed their energies by −0.04 eV at +1, +0.11 eV at 0, +0.07 eV at −1, +0.09 eV at −1 with the hole trapped and −0.07 eV at −2. The results include those changes, while the structures are the first cell's. Any other charge takes the change of the nearest one that was repeated without a trapped carrier. Counting from the valence-band top, the first cell alone gave (+1/0) at 0.21 eV; (0/−1) unsettled at 0.95 eV; (−1/−2) at 1.79 eV. A still larger cell might move (+1/0) and (−1/−2) by up to as much again, either way.", "The level (0/−1) isn't settled, since if the localised hole comes out too deep, it comes out too near the valence band. The crossing (0/−2) doesn't depend on that, and lies 1.28 eV above the valence-band top. At the level (−1/−2) the hole is localised on and around one Ag (one with 4 P neighbours). Its energy is taken from the orbital that it empties, in the distorted cell with that orbital filled, since r²SCAN would spread it out, and moves with the valence-band top from r²SCAN to HSE06.", "At a charge of −2, it has 4 P at 2.43 to 2.47 Å, where Al had 4 P at 2.37 Å. At a charge of 0, with two unpaired electrons and 71% of the atoms' spin on one Ag and three P, it has 4 P at 2.44 to 2.51 Å, where Al had 4 P at 2.37 Å. At a charge of +1, with three unpaired electrons and 77% of the atoms' spin on one Ag and four P, it has 4 P at 2.49 Å, where Al had 4 P at 2.37 Å. At a charge of −1 the defect has the localised hole. 33% of its orbital is on one Ag, with 50% in all on three P, up to 6.0 Å away. The Ag's 4 bonds to P, of 2.43 to 2.47 Å, hardly change.", "The following capture's numbers are only for information, and aren't settled, since the carrier is loosely trapped, and in an earlier test in GaN such a one's emission came out 0.8 eV too low, or 23% of its gap. At a charge of −1 the defect can capture an electron from the conduction-band bottom, which frees 0.66 eV. The atoms then move, by 1.0 amu^½ Å in mass-weighted distance, and give 0.20 eV to phonons, so the emission peaks at 0.46 eV. That relaxation includes its change of +0.03 eV from the first supercell to the larger one in r²SCAN, since that cell changed the two charges' energies unequally. Of the first supercell's 0.17 eV, 0.05 eV is the correction for the cell's size, mostly for the ions' polarisation beyond it. The motion and its forces are only those within the cell. By the forces that set off that motion, the phonons' mean energy is 46 meV, and so the Huang–Rhys factor is 4.4. That makes the band 0.23 eV wide at half its height in the cold, and 0.27 eV at 300 K. The two states' parabolas cross 0.26 eV up, which is the classical barrier to capture without light. Any error in HSE06's gap passes into these energies.", "Where Ag has a partly filled d or f shell, its levels are less sure, since r²SCAN misplaces such a shell. The spin isn't settled, since in the first supercell, with no unpaired electrons the charge of 0 lies only about 0.14 eV higher than with two.", "These numbers aren't settled, and are only for information. With the Fermi level at the valence-band top, the formation energy came out at 2.33 eV at a charge of +2. Counted from the valence-band top, the runs put the level (0/−1) at 0.93 eV.", "In GaN, two holes that spread as far over their neighbours as this one still came out about 0.2 eV too deep, or 6% of its gap, in the larger supercell.", "The chemical potentials rest on energies at 0 K in r²SCAN, by our DFT code, of the elements, the host and any competing phases, each relaxed within its symmetry and searched for lower magnetic states in small cells. Those phases were picked from lists of known and predicted crystals by earlier calculations and learned potentials' estimates, so one may have been missed. Unmeasured cells that seem to be only the host with a little of the guest weren't counted."], "on HSE06": ["Our DFT code then relaxed the perfect cell and eight of the defect's structures in HSE06, on the same lattice. The perfect cell's atoms hardly moved. The valence-band top is the perfect cell's highest level, moved by HSE06's step from its k-point to the true top, and the gap of 2.3 eV is HSE06's by our DFT code.", "At each structure's end our DFT code searched for a lower electronic state, with the net spin free. The atoms were held in that search, so it can miss a state that is lower only once they have moved. For the states that count it found none more than 0.03 eV lower.", "With r²SCAN, VASP also relaxed the states that are stable or nearly so in a larger supercell, of 128 atoms whose images lie 15.5 Å apart, and corrected them likewise. That changed their energies by −0.04 eV at +1, +0.11 eV at 0, +0.09 eV at −1 and −0.07 eV at −2. HSE06 wasn't run in that cell, and its energies at those charges are given the same changes. A still larger cell might move a level by up to as much again, either way. Any other charge takes the change of the nearest one that was repeated without a trapped carrier. Where its own hole is spread and not trapped, that state takes the change of the one without it.", "As the Fermi level rises through the gap, the defect's charge goes from +1 to 0, then −1, then −2. (+1/0) lies 0.25 eV above the valence-band top and 2.03 eV below the conduction-band bottom. (0/−1) lies 0.88 eV above the valence-band top and 1.40 eV below the conduction-band bottom. (−1/−2) lies 1.39 eV above the valence-band top and 0.89 eV below the conduction-band bottom.", "Counting from the valence-band top, the study from r²SCAN's energies, in the same gap, has (+1/0) at 0.36 eV; (0/−1) unsettled at 0.93 eV; (−1/−2) at 1.62 eV. That study's energy at a charge of −1 isn't plain r²SCAN's, whose self-interaction tends to spread a carrier. The trapped hole's energy is taken from its orbital, as calculated in the same structure without that carrier.", "At a charge of −2, it has 4 P at 2.43 to 2.46 Å, where Al had 4 P at 2.37 Å. At a charge of −1, with one unpaired electron and 67% of the atoms' spin on two P and one Ag, it has 4 P at 2.44 to 2.48 Å, where Al had 4 P at 2.37 Å. At a charge of 0, with two unpaired electrons and 64% of the atoms' spin on three P and one Ag, it has 4 P at 2.44 to 2.51 Å, where Al had 4 P at 2.37 Å. At a charge of +1, with three unpaired electrons and 69% of the atoms' spin on one Ag and four P, it has 4 P at 2.50 Å, where Al had 4 P at 2.37 Å.", "The defect's own relaxation in HSE06 gained 0.02 eV at +2, 0.01 eV at +1, 0.00 eV at 0, 0.00 eV at −1 and 0.00 eV at −2. With self-interaction taken out, the study in r²SCAN traps a hole 1.62 eV from the valence-band top, at a charge of −1. Methods can differ by half an eV or more on such a carrier, even on one structure.", "At a charge of −1 the defect can capture an electron from the conduction-band bottom, which frees 0.89 eV. The atoms then move, by 1.1 amu^½ Å in mass-weighted distance, and give 0.22 eV to phonons, so the emission peaks at 0.67 eV. That relaxation includes its change of +0.03 eV from the first supercell to the larger one in r²SCAN, since that cell changed the two charges' energies unequally. Of the first supercell's 0.19 eV, 0.05 eV is the correction for the cell's size, mostly for the ions' polarisation beyond it. The motion and its forces are only those within the cell. By the forces that set off that motion, the phonons' mean energy is 45 meV, and so the Huang–Rhys factor is 4.9. That makes the band 0.24 eV wide at half its height in the cold, and 0.28 eV at 300 K. The two states' parabolas cross 0.51 eV up, which is the classical barrier to capture without light. Any error in HSE06's gap passes into these energies. Stiff modes rule the phonons' mean energy, so the Huang–Rhys factor is a lower bound. This isn't the light of a transition within Ag's own d or f shells, which wasn't calculated. This hybrid's light, as it's calculated here, wasn't checked against measurement.", "Where Ag has a partly filled d or f shell, its levels are less sure, since its starting structures and spins come from semilocal functionals, and a hybrid too can misplace such a shell.", "The search can miss holes that are trapped on separate anions, and the hybrid was given a further start for them only where its notes say so, on one choice of atoms. So a state with several holes may lie lower than any here, by some tenths of an eV or more, which would move or add levels on the valence band's side."], "on DD-RSH-CAM": ["Our DFT code then relaxed the perfect cell and nine of the defect's structures in DD-RSH-CAM, on the same lattice. The perfect cell's atoms hardly moved. The valence-band top is the perfect cell's highest level, moved by DD-RSH-CAM's step from its k-point to the true top, and the gap of 2.5 eV is DD-RSH-CAM's by our DFT code. DD-RSH-CAM's share of exact exchange falls from 100% at short range to 14% at long range, which is the inverse of the crystal's electronic permittivity, and is half way between at 0.4 Å.", "At each structure's end our DFT code searched for a lower electronic state, with the net spin free. The atoms were held in that search, so it can miss a state that is lower only once they have moved. At a charge of +2 the state that counts is that search's, with opposed moments and no net spin, and lies 0.05 eV below the state with no net spin from which the search began, which is part of its gain on relaxing. At a charge of +1 that search, which begins afresh, ended 0.05 eV higher, so it says little of the state that counts.", "At a charge of +2 the defect was also relaxed from the structure and spin that it has in HSE06, which gave no clearly lower state that it holds tightly.", "With r²SCAN, VASP also relaxed the states that are stable or nearly so in a larger supercell, of 128 atoms whose images lie 15.5 Å apart, and corrected them likewise. That changed their energies by −0.04 eV at +1, +0.11 eV at 0, +0.09 eV at −1 and −0.07 eV at −2. DD-RSH-CAM wasn't run in that cell, and its energies at those charges are given the same changes. A still larger cell might move a level by up to as much again, either way. Any other charge takes the change of the nearest one that was repeated without a trapped carrier. Where its own hole is spread and not trapped, that state takes the change of the one without it.", "As the Fermi level rises through the gap, the defect's charge goes from +1 to 0, then −1, then −2. (+1/0) lies 0.39 eV above the valence-band top and 2.10 eV below the conduction-band bottom. (0/−1) lies 1.02 eV above the valence-band top and 1.47 eV below the conduction-band bottom. (−1/−2) lies 1.50 eV above the valence-band top and 0.99 eV below the conduction-band bottom.", "Counting from the valence-band top, the study from r²SCAN's energies, in HSE06's gap of 2.3 eV, has (+1/0) at 0.36 eV; (0/−1) unsettled at 0.93 eV; (−1/−2) at 1.62 eV. That puts (+1/0) 1.92 eV and (−1/−2) 0.66 eV below HSE06's conduction-band bottom. That study's energy at a charge of −1 isn't plain r²SCAN's, whose self-interaction tends to spread a carrier. The trapped hole's energy is taken from its orbital, as calculated in the same structure without that carrier.", "At a charge of −2, it has 4 P at 2.44 to 2.47 Å, where Al had 4 P at 2.37 Å. At a charge of −1, with one unpaired electron and 67% of the atoms' spin on two P and one Ag, it has 4 P at 2.45 to 2.49 Å, where Al had 4 P at 2.37 Å. At a charge of 0, with two unpaired electrons and 64% of the atoms' spin on three P and one Ag, it has 4 P at 2.45 to 2.54 Å, where Al had 4 P at 2.37 Å. At a charge of +1, with three unpaired electrons and 69% of the atoms' spin on one Ag and four P, it has 4 P at 2.52 Å, where Al had 4 P at 2.37 Å.", "The defect's own relaxation in DD-RSH-CAM gained 0.08 eV at +2, 0.02 eV at +1, 0.01 eV at 0, 0.00 eV at −1 and 0.00 eV at −2. With self-interaction taken out, the study in r²SCAN traps a hole 1.62 eV from the valence-band top, at a charge of −1. Methods can differ by half an eV or more on such a carrier, even on one structure.", "At a charge of 0 the defect can capture an electron from the conduction-band bottom, which frees 1.47 eV. The atoms then move, by 1.4 amu^½ Å in mass-weighted distance, and give 0.18 eV to phonons, so the emission peaks at 1.28 eV. Of that relaxation, 0.05 eV is the correction for the cell's size, mostly for the ions' polarisation beyond it. The motion and its forces are only those within the cell. By the forces that set off that motion, the phonons' mean energy is 42 meV, and so the Huang–Rhys factor is 4.4. That makes the band 0.21 eV wide at half its height in the cold, and 0.25 eV at 300 K. The two states' parabolas cross 2.2 eV up, which is the classical barrier to capture without light. Any error in DD-RSH-CAM's gap passes into these energies. Stiff modes rule the phonons' mean energy, so the Huang–Rhys factor is a lower bound. This isn't the light of a transition within Ag's own d or f shells, which wasn't calculated. This hybrid's light, as it's calculated here, wasn't checked against measurement.", "Where Ag has a partly filled d or f shell, its levels are less sure, since its starting structures and spins come from semilocal functionals, and a hybrid too can misplace such a shell.", "The search can miss holes that are trapped on separate anions, and the hybrid was given a further start for them only where its notes say so, on one choice of atoms. So a state with several holes may lie lower than any here, by some tenths of an eV or more, which would move or add levels on the valence band's side."]}, "run_times": ["HSE06 single point, with a search for lower states, in our DFT code, 2 runs (54 atoms): 69 to 373 s each on 8 vCPUs (Intel Xeon).", "HSE06 relaxation, with a search for lower states, in our DFT code, 9 runs (54 atoms): 53 to 2,353 s each on 8 vCPUs (AMD EPYC, Intel Xeon).", "HSE06 band edges of the host in our DFT code (2 atoms): 23 s on 16 vCPUs (Intel Xeon).", "DD-RSH-CAM single point, with a search for lower states, in our DFT code, 2 runs (54 atoms): 357 to 457 s each on 8 vCPUs (Intel Xeon).", "DD-RSH-CAM relaxation, with a search for lower states, in our DFT code, 10 runs (54 atoms): 278 to 1,472 s each on 8 vCPUs (AMD EPYC, Intel Xeon).", "DD-RSH-CAM band edges of the host in our DFT code (2 atoms): 28 s on 16 vCPUs (Intel Xeon).", "HSE06 single point of a reference in our DFT code, 2 runs (1 atoms): 9 s each on 8 vCPUs (AMD EPYC).", "r²SCAN single point, with a search for lower states, in our DFT code, 5 runs (54 atoms): 25 to 476 s each on 8 vCPUs (AMD EPYC, Intel Xeon).", "r²SCAN single point of a reference in our DFT code, 2 runs (1 atoms): 3 to 5 s each on 8 vCPUs (AMD EPYC)."]}